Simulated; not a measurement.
{"formula": "AgBiCo2F8", "space_group": "Cmmm", "property": "Bader charges", "method": {"name": "r²SCAN+U (U = 2.3 eV on Co), with Bader's analysis of the density", "program": "our DFT code", "known_error": "In our tests on over 100 crystals, our DFT code's and VASP's mean charges of an element differed by 0.01 e in the median, and by about 0.3 e at most, in perchlorates, where our DFT code's match a calculation with all the electrons."}, "notes": ["A Bader charge is not an oxidation state: in a salt it's usually smaller, and in an alloy it also counts how the atoms share the space.", "Our own script averages the atoms' charges, and gives any maximum of the density on a bond between two like atoms of a non-metal or metalloid to those atoms.", "The values leave out spin–orbit coupling.", "The remaining notes are on the crystal's structure and ground state.", "In our tests on five chlorides and bromides, the gap in r²SCAN with a U was up to 1.5 eV too narrow. We have tested no fluoride, whose gap may be several eV too narrow.", "With spin–orbit coupling a gap in r²SCAN+U is usually too narrow, so it needn't be nearer the real one than the gap without.", "r²SCAN+U can choose the wrong magnetic order, or give one to a crystal that really has none."], "values": {"mean_charges_e": {"Ag": 0.79, "Bi": 2.25, "Co": 1.56, "F": -0.77}, "mean_basin_volumes_Å3": {"Ag": 18.9, "Bi": 17.2, "Co": 9.8, "F": 14.9}}, "structure": {"cell": {"a": 7.213, "b": 7.367, "c": 6.58}, "sites": [["Ag", "2a", 0, 0, 0], ["Bi", "2d", 0, 0, 0.5], ["Co", "4l", 0, 0.5, 0.2427], ["F", "4g", 0.3249, 0, 0], ["F", "4h", 0.3184, 0, 0.5], ["F", "8n", 0, 0.2279, 0.2685]], "relaxed_in": "r²SCAN+U (U = 2.3 eV on Co)", "starting_structure": "a calculated one from the Alexandria database"}, "ground_state": {"method": "r²SCAN+U", "program": "our DFT code", "energy_above_hull_meV_per_atom": 89, "magnetic_order": "antiferromagnetic"}, "run_times": {"this_property": ["Our DFT code, r²SCAN+U single point with Bader charges (24 atoms, 120 k-points, spin-polarised): 34 s on 16 vCPUs (AMD EPYC)."]}}